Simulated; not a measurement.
{"formula": "HfTiO4", "space_group": "P-1", "property": "point defect", "of": {"defect": "O vacancy", "site": ["O", "2i", 0.291, 0.0434, 0.3849]}, "method": {"name": "r²SCAN supercell at one k-point, searched from several starting structures in PBEsol, corrected for its size, and set against HSE06's band edges, with the energies of the states that are stable or nearly so from a larger supercell of 192 atoms", "program": "VASP 6.6.1, with our DFT code for the band edges and the permittivity, and pydefect 0.10.1 for the correction", "known_error": "Seven anion vacancies' levels were 0.6 eV from measured ones on average; formation energies were 0.5 eV off for Schottky and Frenkel pairs, nearly all in halides, and a like calculation of neutral oxygen vacancies was 0.8 eV off; those tests had no larger supercell."}, "notes": ["An element's sites are numbered in the order in which the structure lists them. In such a compound of Ti, HSE06's gap may be too wide as well as too narrow, and the levels' depths err with it. The edges' error also passes into the formation energies of charged states, and of those with a shallow or localised carrier.", "The remaining notes are on the crystal's structure and ground state.", "In a wide-gap oxide of Ti, V, Nb, Ta, Mo or W, the gap in r²SCAN is typically 0 to 15% below the measured edge of absorption, by our tests."], "caution": "Some of these results are doubtful; see the notes after them.", "values": {"host_band_gap_eV": 4.92, "stable_charges": [2, 1, 0], "further_charges_may_be_stable": true, "transition_levels": [{"charges": "+2/+1", "above_valence_band_eV": 3.44, "below_conduction_band_eV": 1.48}, {"charges": "+1/0", "above_valence_band_eV": 3.7, "below_conduction_band_eV": 1.21}], "formation_energy_with_fermi_level_at_valence_band_top_eV": {"+2": -5.47, "+1": -2.03, "0": 1.67}, "formation_energy_with_fermi_level_in_mid_gap_eV": -0.55, "growth_for_these_energies": {"favours_the_defect": "most", "chemical_potentials_from_elements_at_0_K_eV": {"O": -4.0}, "in_equilibrium_with": ["the phases into which the crystal would decompose, in its place", "solid TiO₂ from the Materials Project", "solid Ti₅O₉"]}, "opposite_growth": {"chemical_potentials_from_elements_at_0_K_eV": {"O": -1.1}, "in_equilibrium_with": ["the phases into which the crystal would decompose, in its place", "O₂ gas at 1000 K and 1 bar"], "adds_to_formation_energy_eV": 2.9}, "unpaired_electrons": {"+2": 0, "+1": 1, "0": 0}, "capture_of_a_carrier": {"charge_before": 1, "captures": "hole", "zero_phonon_line_eV": 3.43, "relaxation_energy_eV": 1.03, "mean_phonon_energy_meV": 60, "huang_rhys_factor": 17.3, "classical_barrier_to_nonradiative_capture_eV": 1.39, "emission_peak_if_radiative_eV": 2.4, "emission_width_at_300_K_eV": 0.65}}, "structure": {"cell": {"a": 4.88, "b": 5.021, "c": 5.354, "alpha": 94.65, "beta": 92.22, "gamma": 94.22}, "sites": [["Hf", "2i", 0.0248, 0.2801, 0.2184], ["Ti", "2i", 0.473, 0.2427, 0.6911], ["O", "2i", 0.218, 0.0831, 0.8826], ["O", "2i", 0.2474, 0.5915, 0.0779], ["O", "2i", 0.2557, 0.524, 0.5628], ["O", "2i", 0.291, 0.0434, 0.3849]], "relaxed_in": "r²SCAN", "starting_structure": "an ordered model of a disordered alloy, made by putting other elements into a structure from the Materials Project or the Crystallography Open Database and relaxing it with the learned potential PET-OMat"}, "ground_state": {"method": "r²SCAN", "program": "our DFT code", "energy_above_hull_meV_per_atom": 16, "magnetic_order": "none"}, "notes_on_the_results": {"notes": ["Charges from +2 to 0 were calculated, in a supercell of 96 atoms whose images lie 10.7 Å apart. There, at one mean-value k-point, away from Γ, VASP relaxed 18 defect structures with PBEsol, and then, with r²SCAN, the best at each charge that the defect held. A relaxation stops, often at its first step in the second functional, once it is predicted to gain under 4 meV more in the first or 8 meV in the second, and that gain is counted. One that runs out of steps may have up to 50 meV left. The size correction (after Kumagai and Oba) uses a static permittivity of 18 to 30 by axis. Each of three sites of O had its own search through the charges. The numbers here are for the site O4, on which the defect costs least in r²SCAN, to within 0.1 eV, in mid-gap. Of the four sites that O has, only three were calculated.", "Aligned by the mean electrostatic potential, HSE06's valence-band top lies 0.67 eV below r²SCAN's, and its conduction-band bottom 0.63 eV above r²SCAN's, whose gap is 3.61 eV with the supercell's settings. These values leave out spin–orbit coupling, which hardly changes the ground state's gap. Unless it is said below, a deep level stays put while those edges move, so its depth changes by that edge's shift.", "With r²SCAN, VASP also relaxed the states that are stable or nearly so in a larger supercell, of 192 atoms whose images lie 13.5 Å apart, and corrected them likewise. That changed their energies by −0.05 eV at +2, −0.04 eV at +1 and −0.02 eV at 0. The results include those changes, while the structures, the relaxation that follows a capture and any other state's energy are the first cell's. Counting from the valence-band top, the first cell alone gave (+2/+1) at 3.42 eV; (+1/0) at 3.69 eV.", "At a charge of +2, its 2 nearest Ti (at first 1.93 to 1.99 Å away) move by 0.1 to 0.4 Å outwards, and its nearest Hf (at first 2.05 Å away) moves about 0.2 Å outwards. At a charge of +1, with one unpaired electron and 74% of the atoms' spin on two Ti, its 2 nearest Ti (at first 1.93 to 1.99 Å away) move about 0.1 Å outwards, and its nearest Hf (at first 2.05 Å away) moves about 0.15 Å outwards. At a charge of 0, its 2 nearest Ti (at first 1.93 to 1.99 Å away) move by under 0.05 Å on average, and its nearest Hf (at first 2.05 Å away) moves about 0.05 Å outwards.", "These energies put the crystal 16 meV per atom above its competing phases of other formulas, which is within the functional's error, so it is taken as level with them, which narrows the chemical potentials' range or fixes them.", "At a charge of +1 the defect can capture a hole from the valence-band top, which frees 3.43 eV. The atoms then move, by 2.9 amu^½ Å in mass-weighted distance, and give 1.03 eV to phonons, so the emission peaks at 2.40 eV. Of that relaxation, 0.28 eV is the correction for the cell's size, mostly for the ions' polarisation beyond it. The motion and its forces are only those within the cell. By the forces that set off that motion, the phonons' mean energy is 60 meV, and so the Huang–Rhys factor is 17. That makes the band 0.59 eV wide at half its height in the cold, and 0.65 eV at 300 K. The two states' parabolas cross 1.4 eV up, which is the classical barrier to capture without light. Any error in HSE06's gap passes into these energies. Stiff modes rule the phonons' mean energy, so the Huang–Rhys factor is a lower bound. The hole is taken from its band's edge, though by this method it first traps itself in this crystal, by 0.48 eV, which would lower the zero-phonon line by as much. In our tests in GaN, this method's emission peaks were 0.15 to 0.9 eV too low.", "No run was made at a negative charge, since the search stops where PBEsol shows no level of the defect's own for more electrons, so such a state isn't ruled out.", "The levels on the other sites are only for information, and are from r²SCAN's energies in the first supercell, counted from HSE06's valence-band top. On O1 it costs 0.13 eV more in mid-gap, and has (+2/+1) at 3.79 eV; (+1/0) at 3.86 eV. On O3 it costs 0.10 eV more in mid-gap, and has (+2/+1) at 3.49 eV; (+1/0) at 3.81 eV.", "O₂ is taken as no richer than at 1000 K and 1 bar, and all else is at 0 K. With the Fermi level less than 2.73 eV above the valence-band top its energy is below zero, so it would form until it had pushed the Fermi level back."]}, "run_times": {"this_property": ["Our DFT code, r²SCAN single point (12 atoms, 80 k-points): 9 s on 4 vCPUs (Intel Xeon 6975P-C).", "Our DFT code, HSE06 single point with band energies (12 atoms, 48 k-points, bands at 8 k-points): 93 s on 16 vCPUs (AMD EPYC).", "Our DFT code, r²SCAN single point with band energies (12 atoms, 160 k-points, bands at 4 k-points): 17 s on 4 vCPUs (Intel Xeon 6975P-C).", "Our DFT code, r²SCAN DFPT Γ-point phonons, permittivity and Born charges with their ground state (12 atoms, 80 k-points, further k-points of its own for the field's response): 1.7 min on 4 vCPUs (Intel Xeon Platinum 8488C).", "pydefect, finite-size charge corrections, 22 runs: 2 to 3 s each on 4 vCPUs, summing to 49 s.", "Its runs, timed or not, include those on the perfect crystal, and any on an element, but not those behind its hull of competing phases."]}}